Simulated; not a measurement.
{"formula": "SrCu5Si2", "space_group": "Immm", "property": "electric field gradients and quadrupole couplings", "method": {"name": "r²SCAN", "program": "dft", "known_error": "In our tests on 74 crystals, 83 quadrupole couplings of various elements lay typically 10% from the measured ones, and within 25% four times in five, though small ones can be far off."}, "notes": ["The gradients are for atoms at rest. Vzz is the tensor's principal value of largest size. A coupling is the size of eQVzz/h, for the isotope's tabulated quadrupole moment Q (Stone, IAEA, INDC(NDS)-0833, 2021). A site's number counts its element's sites in the structure's order."], "caution": "Some of these results are doubtful; see the notes after them.", "structure": {"cell": {"a": 3.953, "b": 6.723, "c": 9.383}, "sites": [["Sr", "2a", 0, 0, 0], ["Cu", "2d", 0.5, 0, 0.5], ["Cu", "8l", 0, 0.1796, 0.3429], ["Si", "4j", 0.5, 0, 0.2567]], "relaxed_in": "r²SCAN", "starting_structure": "a calculated one from the Alexandria database"}, "values": {"sites": {"Sr": {"Vzz_1e21_V_per_m2": 3.24, "asymmetry": 0.34, "isotope": "87Sr", "quadrupole_coupling_size_MHz": 23.9, "highest_NQR_line_MHz": 3.94}, "Cu1": {"Vzz_1e21_V_per_m2": 4.53, "asymmetry": 0.63, "Vzz_axis": "along b", "isotope": "63Cu", "quadrupole_coupling_size_MHz": 24.1, "highest_NQR_line_MHz": 12.8}, "Cu2": {"Vzz_1e21_V_per_m2": -2.5, "asymmetry": 0.85, "Vzz_axis": "along b (towards a neighbouring Cu)", "isotope": "63Cu", "quadrupole_coupling_size_MHz": 13.3, "highest_NQR_line_MHz": 7.39}, "Si": {"Vzz_1e21_V_per_m2": -1.75, "asymmetry": 0.3}}}, "ground_state": {"method": "r²SCAN", "program": "dft", "energy_above_hull_meV_per_atom": 75, "magnetic_order": "none"}, "notes_on_the_results": {"notes": ["By Löwdin's projections, Cu1's d orbitals hold 9.75 electrons, and dxy + dx²−y² − (dxz + dyz)/2 − dz² is −0.06, with z along the axis of Vzz; Cu2's d orbitals hold 9.73 electrons, and dxy + dx²−y² − (dxz + dyz)/2 − dz² is +0.05, with z along the axis of Vzz. These counts move charge from anions to cations, so they compare only between sites with like neighbours, and to about 0.03 electron. A positive imbalance makes Vzz more positive, but uneven p orbitals, which aren't counted, often outweigh it.", "At Sr and Si, a coarser mesh of k-points may change the gradient by up to a quarter, or by 0.04 × 10²¹ V/m² where it is small.", "Where the asymmetry is near 1, Vzz's sign and axis say little."]}, "run_times": {"this_property": ["r²SCAN single point with electric field gradients, 2 runs (8 atoms): 13 s (1,536 k-points) and 28 s (3,600 k-points) on 16 vCPUs (AMD EPYC).", "r²SCAN single point (8 atoms, 720 k-points): 34 s on 4 vCPUs (Intel Xeon).", "Together these used 13 vCPU-minutes."]}}